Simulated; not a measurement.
{"formula": "UTaB4", "space_group": "P6/mmm", "property": "electric field gradients and quadrupole couplings", "method": {"name": "r²SCAN", "program": "dft", "known_error": "In our tests on 74 crystals, none a known magnet or with a U, 83 quadrupole couplings lay typically 10% from the measured ones, but small ones can be far off, and in four salts with nearly degenerate d orbitals Fe's Mössbauer splittings were mostly 1.6 to 3 times too large."}, "notes": ["The gradients are for atoms at rest. Vzz is the tensor's principal value of largest size. A coupling is the size of eQVzz/h, for the isotope's tabulated quadrupole moment Q (Stone, IAEA, INDC(NDS)-0833, 2021).", "Spin–orbit coupling is left out, which can move the gradients at and beside U and Ta. In our tests it moved some heavy elements' by next to nothing, and Bi's in Bi₂Se₃ by over half.", "The gradients are those of the magnetic state, whose order, uneven filling of the orbitals or slight distortion can give a site a gradient or an asymmetry that the structure's symmetry forbids. Where it makes a site's atoms differ, the largest is given. An NQR line leaves out the hyperfine field of that order, which would split it.", "The remaining notes are on the crystal's structure and ground state.", "A partly filled 5f shell has several states in r²SCAN, and a calculation can end in one that is up to 0.1 eV per atom above the lowest, with another gap and another ranking of the magnetic orders. In our tests, r²SCAN's volumes for metals with moments on uranium ran from 4% too small to 7% too large.", "DFT can miss strong correlation in the 5f bands of uranium, so the real states at the Fermi level may be quite different.", "r²SCAN can give a metal moments that are too large, or that the real one lacks, and can choose the wrong order."], "caution": "Some of these results are doubtful; see the notes after them.", "values": {"sites": {"U": {"Vzz_1e21_V_per_m2": null}, "Ta": {"Vzz_1e21_V_per_m2": 2.61, "asymmetry": 0.0, "isotope": "181Ta", "quadrupole_coupling_size_MHz": 200, "highest_NQR_line_MHz": 42.9}, "B": {"Vzz_1e21_V_per_m2": 0.1, "asymmetry": 0.0, "Vzz_axis": "along c", "isotope": "11B", "quadrupole_coupling_size_MHz": 0.101, "highest_NQR_line_MHz": 0.051}}}, "structure": {"cell": {"a": 3.082, "c": 7.37}, "sites": [["U", "1a", 0, 0, 0], ["Ta", "1b", 0, 0, 0.5], ["B", "4h", "1/3", "2/3", 0.2738]], "relaxed_in": "r²SCAN", "starting_structure": "a calculated one, made by putting other elements into a structure from the Materials Project or the Crystallography Open Database and relaxing it with the learned potential PET-OMat"}, "ground_state": {"method": "r²SCAN", "program": "dft", "energy_above_hull_meV_per_atom": 0, "magnetic_order": "antiferromagnetic", "kind_of_order_is_decided_in_this_method": false}, "notes_on_the_results": {"notes": ["In 10²¹ V/m², Vzz comes out as −50.2 (asymmetry 0.00) at U. That isn't given as a value, since the f shell may be partly filled, and this calculation can't be relied on for which of its orbitals are filled.", "By Löwdin's projections, B's p orbital along the axis of Vzz holds 0.86 electrons, and the two across it 0.83 each on average. These counts move charge from anions to cations, so they compare only between sites with like neighbours, and to about 0.03 electron. In our tests an imbalance of under 0.2 electron followed the gradient poorly.", "At Ta, a coarser mesh of k-points may change the gradient by up to a quarter, or by 0.04 × 10²¹ V/m² where it is small.", "The remaining notes are on the crystal's structure and ground state.", "The ground state's moments on uranium are the spins alone, without the orbital moments that spin–orbit coupling brings. The real moments on uranium, and their order, may be quite different, and in many such metals they vanish.", "The magnetic order is undecided, since the lowest states are too close to rank with confidence."]}, "run_times": {"this_property": ["r²SCAN single point with electric field gradients, 2 runs (12 atoms, spin-polarised): 26 s (2,205 k-points) and 27 s (1,024 k-points) on 16 vCPUs (Intel Xeon).", "r²SCAN single point (12 atoms, 1,024 k-points, spin-polarised): 16 s on 16 vCPUs (AMD EPYC).", "Together these used 18 vCPU-minutes."]}}